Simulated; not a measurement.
{"formula": "Na3Tl5", "space_group": "I4/mmm", "property": "relaxed structure and formation energy", "method": {"name": "r²SCAN", "program": "our DFT code", "known_error": "On alloys and other crystals with few anions or none in our tests, it missed measured formation enthalpies by 0.05 eV per atom and volumes by 1.5% on average. Its competing phases and elements may have used any of our builds. Put on one zero, their energies agreed within 0.13 meV per atom in nine of ten, but about one magnetic run in fifty ended in another state."}, "notes": ["A learned potential took the relaxation's first steps, and DFT finished it. No distortion of lower symmetry was looked for, except any that an order of spins or orbitals brings, so the crystal may be unstable against one.", "The values with spin–orbit coupling rest on a further run, with no atom moved. All the others leave it out. In our tests on six compounds, our DFT code and VASP differed by 0.01 eV per atom on average in the coupling's effect on the formation energy.", "The hull is built from a list of measured and predicted phases of these elements, in the same method. Most of those were relaxed by a learned potential and then loosely by DFT, which in a few left the potential's cell as it was.", "Without spin–orbit coupling, which lowers free atoms of Tl, Pb, Bi and Po, the cohesive energy is too high.", "The states at the Fermi level are averaged over about 0.1 eV.", "A label such as Na1 counts that element's sites, in the structure's order.", "The formation energy is relative to bcc Na and hcp Tl."], "structure": {"cell": {"a": 6.762, "c": 9.699}, "sites": [["Na", "2a", 0, 0, 0], ["Na", "4c", 0, 0.5, 0], ["Tl", "2b", 0, 0, 0.5], ["Tl", "8f", 0.25, 0.25, 0.25]], "relaxed_in": "r²SCAN", "before_relaxation": {"source": "a calculated one, made by putting other elements into a structure from the Materials Project or the Crystallography Open Database and relaxing it with the learned potential PET-OMat", "space_group": "I4/mmm", "cell": {"a": 7.151, "c": 9.183}, "sites": [["Na", "2a", 0, 0, 0], ["Na", "4c", 0, 0.5, 0], ["Tl", "2b", 0, 0, 0.5], ["Tl", "8f", 0.25, 0.25, 0.25]]}}, "values": {"formation_energy_eV_per_atom": -0.111, "energy_above_hull_meV_per_atom": 29, "cohesive_energy_eV_per_atom": 1.82, "band_gap_eV": 0.0, "states_at_fermi_level_per_eV_per_atom": 0.45, "unenhanced_sommerfeld_coefficient_mJ_per_K2_per_mol_of_atoms": 1.06, "density_g_per_cm3": 8.17, "volume_Å3_per_atom": 27.72, "magnetic_order": "none", "formation_energy_with_spin_orbit_eV_per_atom": -0.151, "band_gap_with_spin_orbit_eV": 0.0, "states_at_fermi_level_with_spin_orbit_per_eV_per_atom": 0.41, "dimensions_of_bonding": 3, "is_polar": false, "nearest_neighbours_Å": {"Na–Na": 3.38, "Na–Tl": 3.38, "Tl–Tl": 3.38}, "neighbours": {"Na1": "4 Na at 3.38 Å and 8 Tl at 3.41 Å [cuboctahedron]", "Na2": "2 Na at 3.38 Å and 10 Tl (2 at 3.38 and 8 at 3.41 Å) [cuboctahedron]", "Tl1": "4 Na at 3.38 Å and 8 Tl at 3.41 Å [cuboctahedron]", "Tl2": "6 Tl (4 at 3.38 and 2 at 3.41 Å) and 6 Na at 3.41 Å [cuboctahedron]"}, "lowest_mixture_of_other_formulas": [{"formula": "NaTl2", "space_group": "I4/mmm", "share_of_atoms": 0.562, "formation_energy_eV_per_atom": -0.132, "structure_is_from": "OQMD"}, {"formula": "Na3Tl4", "space_group": "R-3m", "share_of_atoms": 0.438, "formation_energy_eV_per_atom": -0.151, "structure_is_from": "the Materials Project"}], "energy_above_that_mixture_meV_per_atom": 29}, "notes_on_the_results": {"notes": ["Another structure of this formula, one from Alexandria in space group Cmmm, lies 10 meV per atom below the crystal. That structure has a formation energy of −0.121 eV per atom and 27.6 Å³ per atom, and is listed with 8 atoms in its primitive cell. On its own mesh of k-points, that structure's gap is zero in r²SCAN.", "No moments survive from a start with parallel spins."]}, "run_times": {"relaxation_and_ground_state": ["The learned potential PET-MAD, first guess at the structure, which DFT may not use (8 atoms): 15 s on 4 vCPUs (Intel Xeon).", "Our DFT code, r²SCAN single point, 4 runs (8 atoms): from 5 s (144 k-points, spin-polarised, light settings) to 8 s (144 k-points, light settings) on 4 vCPUs, summing to 27 s.", "Our DFT code, r²SCAN relaxation (8 atoms, 192 k-points, 6 steps): 20 s on 4 vCPUs (Intel Xeon Platinum 8488C).", "Our DFT code, r²SCAN single point with band energies (8 atoms, 200 k-points, bands at 106 k-points): 17 s on 4 vCPUs (Intel Xeon 6975P-C).", "Our DFT code, r²SCAN single point with density of states (8 atoms, 5×5×5 k-mesh, 10×10×10 k-mesh for the density of states): 21 s on 4 vCPUs (Intel Xeon Platinum 8259CL).", "Our DFT code, r²SCAN+SOC single point with density of states (8 atoms, 5×5×5 k-mesh, 10×10×10 k-mesh for the density of states): 3 s on one H100 GPU.", "Together these used 6.7 vCPU-minutes and 3 s of an H100."]}}